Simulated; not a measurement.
{"formula": "TlPbBr3", "space_group": "R3c", "property": "refractive index and optical absorption", "method": {"name": "r²SCAN with spin–orbit coupling, by independent particles, with the shift that would give HSE06's gap without the coupling, and without excitons, local fields or phonons", "program": "dft", "known_error": "In our tests it missed 15 measured gaps of compounds of Tl, Pb or Bi by 0.4 eV on average, mostly too low, and eight refractive indices were 4% too high."}, "notes": ["Each transition is smeared by 0.1 eV, which limits how well an onset is placed.", "If this is a halide perovskite, its gap with the coupling is far too narrow: in our tests by 0.5 eV with germanium, and in static cubic cells by 1.1 to 2.1 with tin and 1.5 with lead.", "The remaining notes are on the crystal's structure and ground state.", "Without spin–orbit coupling, the gap in r²SCAN+rVV10 of a halide of Tl or Pb is typically about 10% too narrow.", "With spin–orbit coupling a gap in r²SCAN+rVV10 is usually too narrow, so it needn't be nearer the real one than the gap without."], "caution": "The crystal's structure or ground state is in some doubt; see the notes after the results.", "values": {"refractive_index_at_long_wavelengths": 2.23, "electronic_permittivity": 4.96, "refractive_index_at_589_nm": 2.45, "refractive_index_at_589_nm_by_polarisation": {"across c": 2.48, "along c": 2.38}, "birefringence_at_long_wavelengths": 0.075, "birefringence_at_589_nm": 0.104, "abbe_number": null, "onset_of_direct_absorption_at_1_per_μm_eV": 2.26, "onset_above_band_gap_eV": 0.04, "onset_of_direct_absorption_at_10_per_μm_eV": 3.06, "direct_absorption_at_589_nm_per_μm": 0, "efficiency_of_an_ideal_solar_cell_0.5_μm_thick_by_direct_absorption_percent": 16.1}, "structure": {"cell": {"a": 8.171, "c": 19.296}, "sites": [["Tl", "6a", 0, 0, 0], ["Pb", "6a", 0, 0, 0.2229], ["Br", "18b", 0.0734, 0.361, 0.2933]], "relaxed_in": "r²SCAN+rVV10", "starting_structure": "a calculated one from the Alexandria database"}, "ground_state": {"method": "r²SCAN+rVV10", "program": "dft", "energy_above_hull_meV_per_atom": 60, "magnetic_order": "none"}, "notes_on_the_results": {"notes": ["Every transition is moved up by 0.31 eV, which without the coupling would make the least direct gap 3.38 eV, as in HSE06. The coupling narrows r²SCAN's least direct gap by 1.15 eV, to 1.93 eV, which the shift makes 2.24 eV. It narrows r²SCAN's band gap by 1.12 eV, and the same change turns the 3.34 eV in HSE06 into 2.22 eV.", "The polarisations' onsets lie close together: their spread, from where one reaches 1 per μm to where all do, is 0.04 eV.", "Up to 9 eV, the mean ε₂, smoothed by 0.1 eV, has peaks of 6.2 at 4.4 eV and 6.0 at 6.5 eV.", "The mean index rises by 0.1866 from 656 to 486 nm, for an Abbe number of 7.8, which doesn't count, since the crystal absorbs at or near those wavelengths.", "Sunlight (AM1.5G) offers 10.2 mA/cm² above the band gap of 2.22 eV, of which a film 500 nm thick on a mirror, with no reflection at its front, absorbs 9.1. With only the radiative loss of a perfect absorber with that gap, a film's efficiency would be 16.1%.", "Without the coupling, by the same functional and shift, absorption would reach 1 per μm at 3.38 eV, which is 0.04 eV above its band gap of 3.34 eV; the index at 589 nm would be 2.28; the Abbe number would be 12.0; a film's efficiency would be 1.7%.", "The remaining notes are on the crystal's structure and ground state.", "Another structure of this formula, one built by analogy in space group Cmcm, lies 43 meV per atom below the crystal."]}, "run_times": {"this_property": ["r²SCAN single point, 2 runs (10 atoms): 4 s (3×3×3 k-mesh) and 9 s (5×5×5 k-mesh) on 4 vCPUs.", "r²SCAN single point with band energies, 4 runs (10 atoms, 3×3×3 k-mesh): from 7 s (bands at 19 k-points) to 23 s (bands at 23 k-points) on 4 vCPUs, summing to 55 s.", "HSE06 single point with band energies (10 atoms, 3×3×3 k-mesh, bands at 5 k-points): 34 s on 16 vCPUs (Intel Xeon).", "r²SCAN+SOC single point with band energies (10 atoms, 3×3×3 k-mesh, with a search for the band edges over many further k-points): 9 s on 16 vCPUs (AMD EPYC).", "r²SCAN+SOC single point with independent-particle optics (10 atoms, 50 k-points, 3,200-point k-mesh for the optics, 222 bands): 6.8 min on 16 vCPUs (AMD EPYC).", "r²SCAN single point with independent-particle optics (10 atoms, 50 k-points, 3,200-point k-mesh for the optics, 111 bands): 53 s on 16 vCPUs (AMD EPYC).", "r²SCAN single point with independent-particle optics (10 atoms, 4×4×4 k-mesh, 111 bands, k·p interpolation between the k-points): 52 s on 4 vCPUs (Intel Xeon).", "Together these used 2.4 vCPU-hours."]}}